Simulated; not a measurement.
{"film": "amorphous In–Si oxide (In:Si = 5:1)", "defect": "one H in an oxygen vacancy", "series": "Single H atoms in oxygen vacancies in amorphous In–Si oxide (In:Si = 5:1), from site to site", "method": "Plane-wave PAW DFT in our DFT code, at the one k-point (¼, ¼, ¼) and at the film's own fixed lattice. r²SCAN found the structures, with the middle of a smooth cutoff at 330 eV in the searches and then at 540 eV. HSE06, DD-PBE0 and HISS are single points at those structures, at 510 eV. DD-PBE0 has 1/ε∞ = 0.274 of exact exchange, by the film's calculated ε∞, and HISS is a double range-separated hybrid. An even number of electrons was relaxed without spin, and then tested for a lower magnetic state in r²SCAN, but in the hybrids only at saddles with a narrow gap. \"HSE06, relaxed\" is no single point, but has each structure converged again in HSE06. At each charge DFT relaxed starting structures about the site, and for a full shell that stayed there a learned potential proposed more. The lowest form at the site was taken, which needn't be the lowest in the cell. Where hops were searched, it then settled, step by step, into any lower minimum that it reaches with its electrons kept, either over less than 0.2 eV or, if that minimum is no hop away, by a way no higher than its lowest hop. Values are for the settled form unless they say otherwise. Only forms with the H on metal were searched, and a hydroxyl beside trapped electrons may lie lower, as one did by 1.1 eV in r²SCAN in a cell of amorphous SnO₂. Further electrons count as the defect's if a metal within 4.2 Å of the H has a good share of them, so their trap may be a new bond beside it. Some starts at −1 moved metals, an O or the H by 1 to 3 Å to make room for one, and how fast such a form arises is unknown. The learned potential followed up only the first round of those starts, and only where that gave a new or lower form. A formation energy has the Fermi level at the conduction edge, counts O from ½O₂ and H from ½H₂ at rest, and has Kumagai and Oba's correction for a charge's images. A level (q/q′) is the Fermi level at which those charges tie. Levels are counted from the same method's conduction edge in the perfect cell, with its atoms at rest, so a negative one is in the gap and a positive one in the band. That edge is at Γ, from a 2×2×2 mesh. Electrons that spread over more than a quarter of the atoms are the band's, and give no value. Atoms' shares and charges, lengths and harmonic wavenumbers are r²SCAN's. A free energy adds the ideal gas and three modes for each atom that comes or goes, and no other change in the film's vibrations or edges. To see whether the glass itself had relaxed, each full shell's form was undone, with any missing O put back in the best of up to 25 holes. A form one hop away wasn't, and may include such a gain. It's the end of one of the lowest few hops, and others may end lower. A metal counts as bonded to O and to H within 2.65 and 2.45 Å for In and 2.15 and 1.95 Å for Si. A bond to O is broken or made if it passes that by 0.15 Å on both sides. Coordinates are in Å from the O, the vacant site, the H or the middle of two H.", "film's_making": "The film is modelled by 6 cubic and periodic cells of 155 atoms, with no surface and no hydrogen of their own. They're fully oxidised (In at +3, Si at +4), so no cation dopes them, and they have no carriers. A learned potential cooled each from a melt, at 30 K/ps from 1,900 to 700 K, at no pressure. Its cations began mixed at random, and cells so small can't show whether they would separate. r²SCAN relaxed the cells to zero pressure, though a cube keeps a shear stress, mostly of 1 to 2 GPa, and aged them: it put a vacancy (neutral, and +2) or a proton at each O, or a hydride beside each metal atom, relaxed, undid that and relaxed again, and kept forms that were over 0.04 eV lower with no O–O or metal–metal bond. A wider search can still find lower ones. A sputtered or ALD film isn't made so, and its structure may differ.", "known_errors": "A random sample of defects was repeated, across some tens of amorphous oxides of In or Sn with various other cations. At the same structures, 34 r²SCAN levels differed in VASP by 0.03 eV, and 70 formation energies by 0.05 (root mean squares; 2 and 4% of the gap). From each method's conduction edge, 136 levels lay on average 0.53 eV higher in r²SCAN than in the RPA with G₀W₀'s edge, and 0.38 higher in HSE06 (20 and 14% of G₀W₀'s gap). DD-PBE0's and HISS's differed from the RPA's by 2 and 4% of it (root mean squares), though their gaps are 19 and 23% wider. None of those was a one-electron level, or that of a hydroxyl's own search. The following tests are of the same methods in amorphous In–Ga–Zn oxides, and not in this film. At 34 sites r²SCAN's search was repeated with twice the effort and another seed. Of their 60 forms, 49 kept their energy within 0.05 eV. Seven came out lower, by up to 0.4 eV (about 30% of r²SCAN's gap), and four higher, by up to 0.75. Forms in five compositions were relaxed again in cells eight times as large, in r²SCAN at the lower cutoff and with no new search. Some bare vacancies then gave their electrons to the band, and fell by 0.4 to 1.5 eV (30% of r²SCAN's gap or more), so the small cell can hold forms that a film wouldn't. They were all three neutral ones whose filled level lay within 0.3 eV of the conduction edge, three of 13 from there to 0.7, and seven of nine at +1 within 0.6, but none of 13 deeper forms. With electrons kept at the defect, 39 levels moved by 0.05 eV (root mean square; 4% of that gap), and 81 formation energies by 0.06, but 20 others, in which more than five atoms move over 0.5 Å, by 0.18 (15%). Those tests were made before starts that rearrange the film were added at −1. With about twice the starts, that form's energy then stayed within 0.05 eV at 11 of 16 sites, fell at two, by up to 0.7 eV (about half of r²SCAN's gap), and rose at three, by up to 0.5. In cells eight times as large, 20 forms with two electrons trapped beside one H were relaxed again too. Five of the nine whose filled level lay over r²SCAN's conduction edge or within 0.3 eV of it gave them to the band, but none of 11 deeper ones. With their electrons kept, their levels moved by 0.05 eV (root mean square; 3% of r²SCAN's gap).", "lab_check": "Nothing that this method gives for defects in this film has been checked against measurements. Against six measured amorphous oxides with Sn or Mg, HSE06's gaps were on average 31% too narrow, and HISS's and DD-PBE0's 12 and 15% off (root mean squares). What follows is of the same method in oxides of In, Ga and Zn alone. We found no measured thermodynamic level or formation energy of this defect in an amorphous film, so those and their trends with composition are unchecked. In crystalline ZnO, r²SCAN makes H on an O site a shallow donor, as is observed. Five of hydrogen's harmonic wavenumbers in crystalline ZnO and In₂O₃ were 5.3% from measured ones in r²SCAN (root mean square, with the stretches' anharmonicity taken out), which just misses our bar of 5%. This defect's two were 8% low and 5% high. HSE06's gap of amorphous InGaZnO₄ is 21% under measured ones, and DD-PBE0's and HISS's are 8 to 9% over.", "cell": {"atoms": "In50 Si10 O95", "side_Å": 12.69, "film's_density_g/cm³": 6.14}, "site": "cell 5, site 87 (In2Si), an O that was chosen at random, apart from its cell's others", "that_O_in_the_perfect_film": {"its_metals_(and_how_many_O_each_has)": "Si at 1.61 Å (4 O), In at 2.11 Å (5 O), In at 2.15 Å (6 O)", "Bader_charge_e": -1.51, "electron's_potential_energy_over_the_mean_at_O_eV": 0.15, "atoms_within_3.5_Å_xyz": "O 0.00 0.00 0.00; Si 0.08 -1.27 0.99; In 1.66 1.14 -0.62; In -1.46 1.58 -0.05; O -0.01 -0.66 2.54; O -1.16 -2.28 0.64; O 1.51 -2.02 0.83; O 0.09 2.38 -1.36; O 1.63 -0.18 -2.27; O -0.66 1.99 1.92; O 2.42 0.97 1.46; O -2.23 0.92 -1.94; O -1.01 -1.46 -2.54; O -2.95 0.46 0.99; In 1.04 1.29 3.01"}, "cell's_gap_eV": {"r²SCAN": 1.48, "HSE06": 2.53, "DD-PBE0": 3.47, "HISS": 3.5, "HSE06, relaxed": 2.61}, "calculated_static_permittivity_in_the_correction": 13.7, "charges": [{"charge": "+1", "starting_structures": "24", "hydrogen_is": "H on metal", "hydrogen": [{"nearest_O_Å": 2.476, "its_metals": "Si at 1.53 Å (3 O), In at 2.19 Å (4 O), In at 2.36 Å (5 O)", "Bader_charge_e": -0.72}], "from_the_chosen_site_Å": 0.12, "film's_change": {"furthest_move": "O by 0.20 Å"}, "atoms_within_3.5_Å_xyz": "H 0.00 0.00 0.00; Si 0.03 -1.20 0.94; In 1.69 1.24 -0.66; In -1.60 1.73 -0.12; O -1.23 -2.10 0.48; O -0.07 -0.56 2.44; O 1.46 -1.91 0.72; O 0.07 2.37 -1.26; O 1.50 -0.12 -2.25; O -0.70 2.03 1.79; O 2.33 1.04 1.39; O -2.24 0.96 -1.99; O -1.07 -1.41 -2.62; O -2.98 0.52 0.91; In 0.97 1.39 2.97", "H's_wavenumbers_cm⁻¹": [1958, 953, 834], "formation_energy_eV": {"r²SCAN": 3.54, "HSE06": 3.57, "DD-PBE0": 4.0, "HISS": 4.26, "HSE06, relaxed": 3.61}, "of_which_the_images'_correction_in_r²SCAN_eV": 0.1, "to_add_for_a_free_energy_eV": {"note": "Those two gases can't be in equilibrium together. In H₂, water sets a far lower potential for O, which wasn't calculated."}}, {"charge": "0", "starting_structures": "7, of which 5 gave electrons to the conduction band", "hydrogen_is": "H on metal", "hydrogen": [{"nearest_O_Å": 2.527, "its_metals": "In at 1.75 Å (5 O)", "Bader_charge_e": -0.4}], "trapped_electrons": {"of_the_highest_filled_level": "Si with 3 O has 31% (and gains 0.65 e), In with 5 O has 10% (and gains 0.17 e)", "closest_of_those_metals": "Si–In at 3.26 Å, against 3.40 in the perfect film"}, "from_the_chosen_site_Å": 2.42, "film's_change": {"furthest_move": "O by 1.05 Å", "move_over_0.5_Å": "2 O and 1 In", "bonds_broken": "2 In–O", "bonds_made": "3 In–O"}, "trapped_electrons'_Kohn–Sham_level_eV": {"r²SCAN": -0.17, "HSE06": -0.66, "DD-PBE0": -1.51, "HISS": -1.29, "HSE06, relaxed": -0.78}, "formation_energy_eV": {"r²SCAN": 5.84, "HSE06": 5.84, "DD-PBE0": 5.9, "HISS": 6.38, "HSE06, relaxed": 5.83}}, {"charge": "−1", "starting_structures": "60, of which 41 gave electrons to the conduction band", "hydrogen_is": "H on metal", "hydrogen": [{"nearest_O_Å": 2.453, "its_metals": "Si at 1.51 Å (3 O), In at 2.26 Å (5 O)", "Bader_charge_e": -0.73}], "trapped_electrons": {"of_the_highest_filled_level": "In with 4 O has 21% (and gains 0.63 e), In with 4 O has 19% (and gains 0.60 e)", "closest_of_those_metals": "In–In at 2.81 Å, against 3.69 in the perfect film"}, "from_the_chosen_site_Å": 0.23, "film's_change": {"furthest_move": "O by 1.48 Å", "move_over_0.5_Å": "5 O and 5 In", "bonds_broken": "5 In–O", "bonds_made": "3 In–O"}, "atoms_within_3.5_Å_xyz": "H 0.00 0.00 0.00; Si 0.22 -1.11 1.00; In -1.39 1.78 -0.02; O -0.98 -2.15 0.66; O 0.15 -0.40 2.48; O 1.69 -1.75 0.84; In 1.99 1.81 -0.72; O -0.88 -1.29 -2.38; O 1.82 0.25 -2.19; O 0.07 2.56 -1.49; O -0.59 2.18 1.93; O -2.07 1.05 -1.88; O -2.76 0.52 1.06; In 1.48 1.70 2.04; Si -2.25 -0.44 -2.47", "H's_wavenumbers_cm⁻¹": [1992, 885, 870], "trapped_electrons'_Kohn–Sham_level_eV": {"r²SCAN": -0.46, "HSE06": -1.05, "DD-PBE0": -1.89, "HISS": -1.63, "HSE06, relaxed": -1.13}, "formation_energy_eV": {"r²SCAN": 5.59, "HSE06": 5.36, "DD-PBE0": 5.05, "HISS": 5.63, "HSE06, relaxed": 5.24}, "of_which_the_images'_correction_in_r²SCAN_eV": 0.07, "to_add_for_a_free_energy_eV": {"note": "Those two gases can't be in equilibrium together. In H₂, water sets a far lower potential for O, which wasn't calculated."}}], "level_(+1/−1)_from_the_conduction_edge_eV": {"r²SCAN": 1.03, "HSE06": 0.9, "DD-PBE0": 0.53, "HISS": 0.69, "HSE06, relaxed": 0.82}, "stable_charge_at_the_conduction_edge,_before_any_hop": {"r²SCAN": "+1", "HSE06": "+1", "DD-PBE0": "+1", "HISS": "+1", "HSE06, relaxed": "+1"}, "those_methods_agree_on_it": true, "formation_energy_of_this_site's_vacancy_with_no_H,_before_any_settling_elsewhere,_by_charge_eV": {"+2": {"r²SCAN": 3.1, "HSE06": 3.25, "DD-PBE0": 4.1, "HISS": 4.43, "HSE06, relaxed": 3.3}, "0": {"r²SCAN": 4.57, "HSE06": 4.48, "DD-PBE0": 4.55, "HISS": 5.06, "HSE06, relaxed": 4.47}}, "energy_of_filling_it_from_H₂,_for_each_H,_with_electrons_at_the_conduction_edge_eV": {"from charge 0 to +1": {"r²SCAN": -1.02, "HSE06": -0.91, "DD-PBE0": -0.55, "HISS": -0.8, "HSE06, relaxed": -0.86}, "from charge +2 to +1": {"r²SCAN": 0.44, "HSE06": 0.32, "DD-PBE0": -0.1, "HISS": -0.17, "HSE06, relaxed": 0.3}}, "notes": ["At charge 0, in r²SCAN, the highest filled level lies over the conduction edge or within 0.6 eV of it, so in a larger cell the band may take its electrons.", "At charge −1, the film doesn't go back once the defect is undone, but in r²SCAN stays 0.16 eV over where it began."], "note_on_the_runs": "A run of rough relaxations has up to four, with the time of all and the steps of the longest.", "run_times": ["rough r²SCAN relaxations of a search, in our DFT code, 39 runs (155 atoms): 44 to 1,946 s each on 4 vCPUs (AMD EPYC, Intel Xeon).", "relaxations with a learned potential, and not DFT, 2 runs (155 atoms): 6 to 7 s each on one shared H100.", "r²SCAN relaxation and single point, in our DFT code, 5 runs (155 atoms): 153 to 299 s each on 8 vCPUs (AMD EPYC, AMD EPYC 9755).", "single points in HSE06, DD-PBE0, HISS, with the search for lower states, in our DFT code, 4 runs (155 atoms): 36 to 85 s each on one H100.", "HSE06 relaxation and single point, in our DFT code, 4 runs (155 atoms): 20 to 41 s each on one H100.", "r²SCAN force constants by finite differences, in our DFT code, 3 runs (155 atoms): 154 to 169 s each on 8 vCPUs (AMD EPYC).", "the molecule O₂ in each method, in our DFT code (2 atoms): 195 s on 8 vCPUs (AMD EPYC).", "the molecule H₂ in each method, in our DFT code (2 atoms): 158 s on 8 vCPUs (AMD EPYC).", "single points in r²SCAN, HSE06, DD-PBE0, HISS, with the search for lower states, in our DFT code (155 atoms): 107 s on one H100.", "single points in HSE06, with the search for lower states, in our DFT code (155 atoms): 32 s on one H100."]}